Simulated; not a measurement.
{"material": "amorphous Si₀.₇Al₀.₃O₁.₅₉N₀.₁₈ on GaN", "family": "amorphous insulators on GaN and silicon carbide", "design": {"channel": "GaN", "host": "Si", "guest": "Al", "share": 0.3, "nitrogen": 0.1}, "what": "one periodic stack of amorphous Si₀.₇Al₀.₃O₁.₅₉N₀.₁₈ and GaN(0001), with two interfaces", "formula": "Al14Ga120H18N130O79Si32", "method": "Quenched from the melt with the learned potential PET-MAD, and partly relaxed in r²SCAN with the channel's inner planes held. The barriers use this stack's line-up, HSE06 edges for the channel, and dielectric-dependent PBE0 edges for the vibrating glass. The channel is two mirrored halves, whose backs are capped with hydrogen and face each other across a gap.", "check_against_measurements": {"summary": "Barriers for holes were compared with 18 photoemission values from three groups, mostly of simple oxides on GaN. A change of insulator within one group's values was 0.63 eV off, against 1.03 eV for predicting no change, but among the metal oxides alone it was hardly better than predicting no change. Barriers for electrons failed the same check (1.6 eV off, no better than no change), and oxynitrides, the interface's own dipole and the other properties are unchecked.", "properties": {"barrier for holes": {"bar": "missed, with an error in a change of 0.63 eV, where 0.5 was allowed and predicting no change gives 1.03", "least_change_taken_as_resolved": "0.65 eV"}}, "failed": {"barrier for electrons": "an error in a change of 1.63 eV, against a bar of 0.50 and 1.60 for predicting no change"}}, "known_limit": "Against 12 measured cases on GaN and SiC, ten of this method's conduction edges were within about 0.8 eV, as often high as low. MgO's was about 3 eV too low, and that of an oxide of Al and Ti 1.5 eV too high. So a change in the barrier for electrons between insulators was no better than predicting none.", "caveats": ["By our own rule, a cell is partly crystallised if its cations' strongest Bragg peak is over half a perfect crystal's. Glassy ones have 0.15 to 0.4 of it, and some lie between.", "The hybrid's gaps of these glasses can miss those of real films by about 2 eV either way. Silica's is 9.9 eV against a measured 8.9 (Afanas'ev and Stesmans, 2000), and MgO's barriers on GaN are 2.3 eV for holes and 0.1 for electrons, against a measured 1.2 and 2.8 (Supardan and colleagues, 2019)."], "against_photoemission": "This very pair wasn't compared. In the check's SiO₂ on GaN, the barrier for holes is within 0.1 eV of the median of 2 series of measurements (whose values span 1.2 eV). Nitrogen moves the valence edge, and this design may miss by another amount.", "quench_ps": 13.8, "partly_crystallised": false, "strongest_bragg_peak_of_the_cations": 0.281, "barriers_ev": {"electrons": 4.838, "holes": 0.091}, "r2scan_gap_at_one_k_point_ev": 0.467, "largest_force_left_ev_angstrom": 0.035, "structure_from_learned_potential": {"lattice_angstrom": [[9.567, 5.524, 0.0], [-9.567, 5.524, 0.0], [0.0, 0.0, 49.24]], "sites_fractional": [["Ga", 0.0066, 0.4972, 0.5739], ["Ga", 0.1759, 0.8469, 0.5692], ["Ga", 0.9919, 0.9878, 0.5696], ["Ga", 0.1712, 0.3352, 0.5666], ["Ga", 0.3411, 0.6727, 0.5719], ["Ga", 0.3212, 0.1536, 0.5676], ["Ga", 0.4993, 0.501, 0.5641], ["Ga", 0.6668, 0.8436, 0.5705], ["Ga", 0.5029, 0.0035, 0.5687], ["Ga", 0.6639, 0.3312, 0.572], ["Ga", 0.8466, 0.6868, 0.5709], ["Ga", 0.8469, 0.1698, 0.568], ["N", 0.1705, 0.6713, 0.5603], ["N", 0.3419, 0.0056, 0.5543], ["N", 0.1599, 0.1596, 0.5566], ["N", 0.3377, 0.5071, 0.5557], ["N", 0.5026, 0.8358, 0.5557], ["N", 0.4936, 0.3296, 0.5578], ["N", 0.6692, 0.6717, 0.5599], ["N", 0.8324, 0.995, 0.5552], ["N", 0.6745, 0.1704, 0.5577], ["N", 0.8356, 0.5057, 0.5617], ["N", 0.0068, 0.8326, 0.5535], ["N", 0.0059, 0.3404, 0.5547], ["Ga", 0.1668, 0.6668, 0.5186], ["Ga", 0.334, 0.9998, 0.5157], ["Ga", 0.165, 0.1647, 0.5167], ["Ga", 0.3327, 0.5017, 0.5161], ["Ga", 0.5002, 0.8334, 0.5169], ["Ga", 0.4996, 0.3314, 0.5167], ["Ga", 0.6692, 0.6698, 0.5171], ["Ga", 0.8334, 0.9993, 0.5164], ["Ga", 0.6676, 0.1666, 0.5176], ["Ga", 0.8349, 0.5011, 0.5189], ["Ga", 0.0011, 0.8333, 0.5157], ["Ga", 0.9999, 0.3345, 0.5163], ["N", 0.0, 0.5, 0.5041], ["N", 0.1667, 0.8333, 0.5041], ["N", 0.0, 0.0, 0.5041], ["N", 0.1667, 0.3333, 0.5041], ["N", 0.3333, 0.6667, 0.5041], ["N", 0.3333, 0.1667, 0.5041], ["N", 0.5, 0.5, 0.5041], ["N", 0.6667, 0.8333, 0.5041], ["N", 0.5, 0.0, 0.5041], ["N", 0.6667, 0.3333, 0.5041], ["N", 0.8333, 0.6667, 0.5041], ["N", 0.8333, 0.1667, 0.5041], ["Ga", 0.0, 0.5, 0.4643], ["Ga", 0.1667, 0.8333, 0.4643], ["Ga", 0.0, 0.0, 0.4643], ["Ga", 0.1667, 0.3333, 0.4643], ["Ga", 0.3333, 0.6667, 0.4643], ["Ga", 0.3333, 0.1667, 0.4643], ["Ga", 0.5, 0.5, 0.4643], ["Ga", 0.6667, 0.8333, 0.4643], ["Ga", 0.5, 0.0, 0.4643], ["Ga", 0.6667, 0.3333, 0.4643], ["Ga", 0.8333, 0.6667, 0.4643], ["Ga", 0.8333, 0.1667, 0.4643], ["N", 0.1667, 0.6667, 0.4513], ["N", 0.3333, 1.0, 0.4513], ["N", 0.1667, 0.1667, 0.4513], ["N", 0.3333, 0.5, 0.4513], ["N", 0.5, 0.8333, 0.4513], ["N", 0.5, 0.3333, 0.4513], ["N", 0.6667, 0.6667, 0.4513], ["N", 0.8333, 1.0, 0.4513], ["N", 0.6667, 0.1667, 0.4513], ["N", 0.8333, 0.5, 0.4513], ["N", 0.0, 0.8333, 0.4513], ["N", 1.0, 0.3333, 0.4513], ["Ga", 0.1667, 0.6667, 0.4116], ["Ga", 0.3333, 1.0, 0.4116], ["Ga", 0.1667, 0.1667, 0.4116], ["Ga", 0.3333, 0.5, 0.4116], ["Ga", 0.5, 0.8333, 0.4116], ["Ga", 0.5, 0.3333, 0.4116], ["Ga", 0.6667, 0.6667, 0.4116], ["Ga", 0.8333, 1.0, 0.4116], ["Ga", 0.6667, 0.1667, 0.4116], ["Ga", 0.8333, 0.5, 0.4116], ["Ga", 0.0, 0.8333, 0.4116], ["Ga", 1.0, 0.3333, 0.4116], ["N", 0.0, 0.5, 0.3986], ["N", 0.1667, 0.8333, 0.3986], ["N", 0.0, 0.0, 0.3986], ["N", 0.1667, 0.3333, 0.3986], ["N", 0.3333, 0.6667, 0.3986], ["N", 0.3333, 0.1667, 0.3986], ["N", 0.5, 0.5, 0.3986], ["N", 0.6667, 0.8333, 0.3986], ["N", 0.5, 0.0, 0.3986], ["N", 0.6667, 0.3333, 0.3986], ["N", 0.8333, 0.6667, 0.3986], ["N", 0.8333, 0.1667, 0.3986], ["Ga", 0.0, 0.5, 0.3588], ["Ga", 0.1667, 0.8333, 0.3588], ["Ga", 0.0, 0.0, 0.3588], ["Ga", 0.1667, 0.3333, 0.3588], ["Ga", 0.3333, 0.6667, 0.3588], ["Ga", 0.3333, 0.1667, 0.3588], ["Ga", 0.5, 0.5, 0.3588], ["Ga", 0.6667, 0.8333, 0.3588], ["Ga", 0.5, 0.0, 0.3588], ["Ga", 0.6667, 0.3333, 0.3588], ["Ga", 0.8333, 0.6667, 0.3588], ["Ga", 0.8333, 0.1667, 0.3588], ["N", 0.1667, 0.6667, 0.3458], ["N", 0.3333, 1.0, 0.3458], ["N", 0.1667, 0.1667, 0.3458], ["N", 0.3333, 0.5, 0.3458], ["N", 0.5, 0.8333, 0.3458], ["N", 0.5, 0.3333, 0.3458], ["N", 0.6667, 0.6667, 0.3458], ["N", 0.8333, 1.0, 0.3458], ["N", 0.6667, 0.1667, 0.3458], ["N", 0.8333, 0.5, 0.3458], ["N", 0.0, 0.8333, 0.3458], ["N", 1.0, 0.3333, 0.3458], ["H", 0.3333, 1.0, 0.3251], ["H", 0.1667, 0.1667, 0.3251], ["H", 0.3333, 0.5, 0.3251], ["H", 0.5, 0.8333, 0.3251], ["H", 0.6667, 0.6667, 0.3251], ["H", 0.6667, 0.1667, 0.3251], ["H", 0.8333, 0.5, 0.3251], ["H", 0.0, 0.8333, 0.3251], ["H", 1.0, 0.3333, 0.3251], ["Ga", 0.0107, 0.5142, 0.9986], ["Ga", 0.171, 0.8466, 0.0007], ["Ga", 0.9938, 0.0031, 0.0034], ["Ga", 0.1692, 0.3394, 0.0041], ["Ga", 0.3316, 0.6745, 0.0018], ["Ga", 0.3455, 0.1804, 0.003], ["Ga", 0.515, 0.5188, 0.9934], ["Ga", 0.6666, 0.8431, 0.0008], ["Ga", 0.4993, 0.0084, 0.0007], ["Ga", 0.679, 0.3436, 0.9999], ["Ga", 0.8373, 0.6699, 0.0025], ["Ga", 0.8402, 0.1713, 0.9993], ["N", 0.1698, 0.6789, 0.0141], ["N", 0.338, 0.0091, 0.0153], ["N", 0.1672, 0.1709, 0.0121], ["N", 0.3394, 0.5062, 0.0103], ["N", 0.4983, 0.8388, 0.0136], ["N", 0.514, 0.354, 0.012], ["N", 0.671, 0.6769, 0.0126], ["N", 0.8315, 0.0034, 0.0154], ["N", 0.6712, 0.1697, 0.0119], ["N", 0.8442, 0.5091, 0.0147], ["N", 0.0007, 0.8402, 0.0134], ["N", 0.0041, 0.3423, 0.0121], ["Ga", 0.1661, 0.6678, 0.0532], ["Ga", 0.3341, 0.0, 0.0538], ["Ga", 0.167, 0.1665, 0.0536], ["Ga", 0.3367, 0.5021, 0.0524], ["Ga", 0.5002, 0.8347, 0.0532], ["Ga", 0.5041, 0.3384, 0.052], ["Ga", 0.6665, 0.6673, 0.0523], ["Ga", 0.8321, 0.9997, 0.0541], ["Ga", 0.667, 0.1669, 0.0523], ["Ga", 0.8349, 0.5007, 0.0533], ["Ga", 0.0, 0.8331, 0.0534], ["Ga", 0.999, 0.3347, 0.0529], ["N", 0.0, 0.5, 0.0657], ["N", 0.1667, 0.8333, 0.0657], ["N", 0.0, 0.0, 0.0657], ["N", 0.1667, 0.3333, 0.0657], ["N", 0.3333, 0.6667, 0.0657], ["N", 0.3333, 0.1667, 0.0657], ["N", 0.5, 0.5, 0.0657], ["N", 0.6667, 0.8333, 0.0657], ["N", 0.5, 0.0, 0.0657], ["N", 0.6667, 0.3333, 0.0657], ["N", 0.8333, 0.6667, 0.0657], ["N", 0.8333, 0.1667, 0.0657], ["Ga", 0.0, 0.5, 0.1055], ["Ga", 0.1667, 0.8333, 0.1055], ["Ga", 0.0, 0.0, 0.1055], ["Ga", 0.1667, 0.3333, 0.1055], ["Ga", 0.3333, 0.6667, 0.1055], ["Ga", 0.3333, 0.1667, 0.1055], ["Ga", 0.5, 0.5, 0.1055], ["Ga", 0.6667, 0.8333, 0.1055], ["Ga", 0.5, 0.0, 0.1055], ["Ga", 0.6667, 0.3333, 0.1055], ["Ga", 0.8333, 0.6667, 0.1055], ["Ga", 0.8333, 0.1667, 0.1055], ["N", 0.1667, 0.6667, 0.1185], ["N", 0.3333, 1.0, 0.1185], ["N", 0.1667, 0.1667, 0.1185], ["N", 0.3333, 0.5, 0.1185], ["N", 0.5, 0.8333, 0.1185], ["N", 0.5, 0.3333, 0.1185], ["N", 0.6667, 0.6667, 0.1185], ["N", 0.8333, 1.0, 0.1185], ["N", 0.6667, 0.1667, 0.1185], ["N", 0.8333, 0.5, 0.1185], ["N", 0.0, 0.8333, 0.1185], ["N", 1.0, 0.3333, 0.1185], ["Ga", 0.1667, 0.6667, 0.1582], ["Ga", 0.3333, 1.0, 0.1582], ["Ga", 0.1667, 0.1667, 0.1582], ["Ga", 0.3333, 0.5, 0.1582], ["Ga", 0.5, 0.8333, 0.1582], ["Ga", 0.5, 0.3333, 0.1582], ["Ga", 0.6667, 0.6667, 0.1582], ["Ga", 0.8333, 1.0, 0.1582], ["Ga", 0.6667, 0.1667, 0.1582], ["Ga", 0.8333, 0.5, 0.1582], ["Ga", 0.0, 0.8333, 0.1582], ["Ga", 1.0, 0.3333, 0.1582], ["N", 0.0, 0.5, 0.1712], ["N", 0.1667, 0.8333, 0.1712], ["N", 0.0, 0.0, 0.1712], ["N", 0.1667, 0.3333, 0.1712], ["N", 0.3333, 0.6667, 0.1712], ["N", 0.3333, 0.1667, 0.1712], ["N", 0.5, 0.5, 0.1712], ["N", 0.6667, 0.8333, 0.1712], ["N", 0.5, 0.0, 0.1712], ["N", 0.6667, 0.3333, 0.1712], ["N", 0.8333, 0.6667, 0.1712], ["N", 0.8333, 0.1667, 0.1712], ["Ga", 0.0, 0.5, 0.211], ["Ga", 0.1667, 0.8333, 0.211], ["Ga", 0.0, 0.0, 0.211], ["Ga", 0.1667, 0.3333, 0.211], ["Ga", 0.3333, 0.6667, 0.211], ["Ga", 0.3333, 0.1667, 0.211], ["Ga", 0.5, 0.5, 0.211], ["Ga", 0.6667, 0.8333, 0.211], ["Ga", 0.5, 0.0, 0.211], ["Ga", 0.6667, 0.3333, 0.211], ["Ga", 0.8333, 0.6667, 0.211], ["Ga", 0.8333, 0.1667, 0.211], ["N", 0.1667, 0.6667, 0.224], ["N", 0.3333, 1.0, 0.224], ["N", 0.1667, 0.1667, 0.224], ["N", 0.3333, 0.5, 0.224], ["N", 0.5, 0.8333, 0.224], ["N", 0.5, 0.3333, 0.224], ["N", 0.6667, 0.6667, 0.224], ["N", 0.8333, 1.0, 0.224], ["N", 0.6667, 0.1667, 0.224], ["N", 0.8333, 0.5, 0.224], ["N", 0.0, 0.8333, 0.224], ["N", 1.0, 0.3333, 0.224], ["H", 0.3333, 1.0, 0.2447], ["H", 0.1667, 0.1667, 0.2447], ["H", 0.3333, 0.5, 0.2447], ["H", 0.5, 0.8333, 0.2447], ["H", 0.6667, 0.6667, 0.2447], ["H", 0.6667, 0.1667, 0.2447], ["H", 0.8333, 0.5, 0.2447], ["H", 0.0, 0.8333, 0.2447], ["H", 1.0, 0.3333, 0.2447], ["O", 0.2832, 0.9269, 0.866], ["O", 0.1347, 0.6461, 0.7716], ["O", 0.3904, 0.4736, 0.7157], ["O", 0.6418, 0.9305, 0.7433], ["Si", 0.5787, 0.5707, 0.8652], ["O", 0.6454, 0.433, 0.7531], ["Si", 0.4262, 0.4821, 0.6836], ["N", 0.0384, 0.5561, 0.9606], ["O", 0.2368, 0.4199, 0.868], ["O", 0.905, 0.8454, 0.5997], ["Al", 0.1769, 0.8231, 0.8915], ["O", 0.6369, 0.0544, 0.6971], ["N", 0.4791, 0.8276, 0.7874], ["O", 0.9499, 0.4959, 0.7313], ["Si", 0.4755, 0.7487, 0.8892], ["Si", 0.7295, 0.5932, 0.6898], ["Si", 0.9733, 0.5593, 0.7634], ["O", 0.5675, 0.1601, 0.8736], ["Si", 0.7318, 0.6934, 0.9475], ["O", 0.4022, 0.6932, 0.6074], ["O", 0.8239, 0.6287, 0.964], ["O", 0.7634, 0.3621, 0.9672], ["Al", 0.9166, 0.5397, 0.8881], ["O", 0.1301, 0.1991, 0.7361], ["N", 0.9915, 0.7328, 0.887], ["Al", 0.652, 0.3155, 0.732], ["O", 0.9095, 0.6714, 0.7607], ["Si", 0.1629, 0.2421, 0.8714], ["O", 0.7732, 0.7202, 0.9166], ["O", 0.8442, 0.009, 0.6501], ["O", 0.9807, 0.24, 0.7732], ["N", 0.2428, 0.5242, 0.9239], ["Al", 0.4755, 0.8569, 0.9494], ["O", 0.4171, 0.3321, 0.676], ["O", 0.0962, 0.7398, 0.7137], ["O", 0.2789, 0.2097, 0.8843], ["O", 0.2506, 0.8411, 0.8136], ["Si", 0.5504, 0.785, 0.7601], ["O", 0.5063, 0.6216, 0.8438], ["O", 0.0739, 0.0179, 0.6392], ["O", 0.0338, 0.208, 0.8903], ["Si", 0.192, 0.6288, 0.9408], ["Si", 0.2452, 0.2022, 0.8182], ["O", 0.7722, 0.4143, 0.8712], ["O", 0.7042, 0.1118, 0.7926], ["Si", 0.8693, 0.5039, 0.951], ["O", 0.1255, 0.1709, 0.8417], ["O", 0.8628, 0.6638, 0.6713], ["O", 0.3048, 0.0665, 0.9219], ["O", 0.1954, 0.345, 0.6027], ["Al", 0.2695, 0.7124, 0.7965], ["O", 0.908, 0.1291, 0.968], ["Al", 0.719, 0.6111, 0.7539], ["O", 0.5983, 0.2803, 0.6064], ["O", 0.0529, 0.5053, 0.8857], ["O", 0.5922, 0.5965, 0.6794], ["O", 0.7871, 0.0232, 0.9196], ["Si", 0.3044, 0.5263, 0.7343], ["Si", 0.4842, 0.8506, 0.6193], ["O", 0.3211, 0.5108, 0.6668], ["O", 0.2441, 0.429, 0.761], ["O", 0.4894, 0.8803, 0.6512], ["O", 0.7436, 0.6707, 0.8658], ["Si", 0.6102, 0.0511, 0.8605], ["Si", 0.0707, 0.584, 0.7076], ["Al", 0.3389, 0.5062, 0.8318], ["Al", 0.8337, 0.2536, 0.7745], ["Al", 0.9708, 0.7706, 0.7282], ["O", 0.7967, 0.4377, 0.6398], ["O", 0.3537, 0.3651, 0.8215], ["Al", 0.4152, 0.5234, 0.9287], ["O", 0.4967, 0.7863, 0.9211], ["O", 0.873, 0.0959, 0.7195], ["O", 0.7819, 0.6695, 0.7193], ["O", 0.5409, 0.4096, 0.8644], ["O", 0.3259, 0.7072, 0.9646], ["Al", 0.9456, 0.5926, 0.6517], ["O", 0.2203, 0.7647, 0.9223], ["O", 0.5366, 0.3014, 0.9087], ["N", 0.5577, 0.5961, 0.9569], ["O", 0.0575, 0.0971, 0.6873], ["O", 0.6398, 0.706, 0.7649], ["Al", 0.8662, 0.0653, 0.8864], ["Si", 0.319, 0.0315, 0.9532], ["Si", 0.0136, 0.1048, 0.6567], ["N", 0.7115, 0.1468, 0.6371], ["O", 0.1864, 0.5298, 0.7144], ["O", 0.8175, 0.859, 0.961], ["Si", 0.0465, 0.8877, 0.6197], ["O", 0.4401, 0.9497, 0.6032], ["Si", 0.3685, 0.2347, 0.9118], ["N", 0.9144, 0.1576, 0.6024], ["O", 0.379, 0.1809, 0.9677], ["O", 0.032, 0.7415, 0.629], ["O", 0.6762, 0.4225, 0.6957], ["Si", 0.6124, 0.3234, 0.8789], ["O", 0.4103, 0.6849, 0.7428], ["O", 0.5088, 0.61, 0.894], ["O", 0.874, 0.4238, 0.7811], ["O", 0.1771, 0.1835, 0.7881], ["O", 0.3091, 0.0994, 0.8243], ["O", 0.7316, 0.2092, 0.7413], ["N", 0.0471, 0.5404, 0.6742], ["Si", 0.3283, 0.9673, 0.8344], ["O", 0.4987, 0.1991, 0.7138], ["Si", 0.0087, 0.075, 0.7187], ["O", 0.4444, 0.9905, 0.961], ["Si", 0.7977, 0.994, 0.9502], ["O", 0.7748, 0.1081, 0.8622], ["Si", 0.8643, 0.774, 0.8872], ["O", 0.8414, 0.4975, 0.9203], ["O", 0.6419, 0.9297, 0.9669], ["O", 0.178, 0.9638, 0.5977], ["Si", 0.7174, 0.0671, 0.7245], ["Si", 0.5646, 0.9816, 0.8024], ["O", 0.9009, 0.9297, 0.8815], ["N", 0.5074, 0.011, 0.8316], ["O", 0.3477, 0.3436, 0.93], ["O", 0.3176, 0.6736, 0.8779], ["Al", 0.1431, 0.4479, 0.6686], ["Si", 0.1998, 0.5177, 0.8895], ["O", 0.9872, 0.9309, 0.7299], ["Si", 0.0483, 0.3123, 0.6165], ["N", 0.0589, 0.2771, 0.6501], ["Al", 0.5886, 0.0488, 0.6644], ["O", 0.555, 0.2059, 0.6604], ["O", 0.0231, 0.4447, 0.6091], ["Si", 0.1309, 0.2624, 0.7659], ["O", 0.5574, 0.8966, 0.8749], ["O", 0.2561, 0.577, 0.8157], ["Si", 0.6812, 0.2812, 0.6336], ["O", 0.6588, 0.9106, 0.6083], ["Si", 0.523, 0.2826, 0.6861], ["Si", 0.7859, 0.0594, 0.6247], ["O", 0.1746, 0.9103, 0.9662]]}, "structure_after_r2scan": {"lattice_angstrom": [[9.567, 5.524, 0.0], [-9.567, 5.524, 0.0], [0.0, 0.0, 49.24]], "sites_fractional": [["Ga", 0.0037, 0.4894, 0.5749], ["Ga", 0.1736, 0.8417, 0.5705], ["Ga", 0.9915, 0.9821, 0.5706], ["Ga", 0.1681, 0.3296, 0.5682], ["Ga", 0.3385, 0.6675, 0.5711], ["Ga", 0.3282, 0.158, 0.5672], ["Ga", 0.4981, 0.4997, 0.5646], ["Ga", 0.6656, 0.8392, 0.5704], ["Ga", 0.4995, 0.9976, 0.5691], ["Ga", 0.6617, 0.3253, 0.5724], ["Ga", 0.8442, 0.6817, 0.5713], ["Ga", 0.8445, 0.1637, 0.5686], ["N", 0.1671, 0.6657, 0.5604], ["N", 0.3386, 0.0025, 0.555], ["N", 0.1612, 0.1562, 0.5573], ["N", 0.3336, 0.4999, 0.5558], ["N", 0.5013, 0.8314, 0.5552], ["N", 0.4967, 0.3309, 0.5572], ["N", 0.6678, 0.668, 0.5591], ["N", 0.8328, 0.9908, 0.5553], ["N", 0.672, 0.1646, 0.5577], ["N", 0.8337, 0.5002, 0.562], ["N", 0.0055, 0.8284, 0.5537], ["N", 0.004, 0.3343, 0.5551], ["Ga", 0.1659, 0.6662, 0.5191], ["Ga", 0.3336, 0.9992, 0.5162], ["Ga", 0.1646, 0.1643, 0.5173], ["Ga", 0.332, 0.5007, 0.5164], ["Ga", 0.5003, 0.8331, 0.5168], ["Ga", 0.5001, 0.332, 0.5166], ["Ga", 0.669, 0.6695, 0.5174], ["Ga", 0.8334, 0.9988, 0.5167], ["Ga", 0.6675, 0.1657, 0.5179], ["Ga", 0.8348, 0.5006, 0.5194], ["Ga", 0.001, 0.8333, 0.5161], ["Ga", 1.0, 0.3341, 0.5168], ["N", 0.0, 0.5, 0.5041], ["N", 0.1667, 0.8333, 0.5041], ["N", 0.0, 0.0, 0.5041], ["N", 0.1667, 0.3333, 0.5041], ["N", 0.3333, 0.6667, 0.5041], ["N", 0.3333, 0.1667, 0.5041], ["N", 0.5, 0.5, 0.5041], ["N", 0.6667, 0.8333, 0.5041], ["N", 0.5, 0.0, 0.5041], ["N", 0.6667, 0.3333, 0.5041], ["N", 0.8333, 0.6667, 0.5041], ["N", 0.8333, 0.1667, 0.5041], ["Ga", 0.0, 0.5, 0.4643], ["Ga", 0.1667, 0.8333, 0.4643], ["Ga", 0.0, 0.0, 0.4643], ["Ga", 0.1667, 0.3333, 0.4643], ["Ga", 0.3333, 0.6667, 0.4643], ["Ga", 0.3333, 0.1667, 0.4643], ["Ga", 0.5, 0.5, 0.4643], ["Ga", 0.6667, 0.8333, 0.4643], ["Ga", 0.5, 0.0, 0.4643], ["Ga", 0.6667, 0.3333, 0.4643], ["Ga", 0.8333, 0.6667, 0.4643], ["Ga", 0.8333, 0.1667, 0.4643], ["N", 0.1667, 0.6667, 0.4513], ["N", 0.3333, 1.0, 0.4513], ["N", 0.1667, 0.1667, 0.4513], ["N", 0.3333, 0.5, 0.4513], ["N", 0.5, 0.8333, 0.4513], ["N", 0.5, 0.3333, 0.4513], ["N", 0.6667, 0.6667, 0.4513], ["N", 0.8333, 1.0, 0.4513], ["N", 0.6667, 0.1667, 0.4513], ["N", 0.8333, 0.5, 0.4513], ["N", 0.0, 0.8333, 0.4513], ["N", 1.0, 0.3333, 0.4513], ["Ga", 0.1667, 0.6667, 0.4116], ["Ga", 0.3333, 1.0, 0.4116], ["Ga", 0.1667, 0.1667, 0.4116], ["Ga", 0.3333, 0.5, 0.4116], ["Ga", 0.5, 0.8333, 0.4116], ["Ga", 0.5, 0.3333, 0.4116], ["Ga", 0.6667, 0.6667, 0.4116], ["Ga", 0.8333, 1.0, 0.4116], ["Ga", 0.6667, 0.1667, 0.4116], ["Ga", 0.8333, 0.5, 0.4116], ["Ga", 0.0, 0.8333, 0.4116], ["Ga", 1.0, 0.3333, 0.4116], ["N", 0.0, 0.5, 0.3986], ["N", 0.1667, 0.8333, 0.3986], ["N", 0.0, 0.0, 0.3986], ["N", 0.1667, 0.3333, 0.3986], ["N", 0.3333, 0.6667, 0.3986], ["N", 0.3333, 0.1667, 0.3986], ["N", 0.5, 0.5, 0.3986], ["N", 0.6667, 0.8333, 0.3986], ["N", 0.5, 0.0, 0.3986], ["N", 0.6667, 0.3333, 0.3986], ["N", 0.8333, 0.6667, 0.3986], ["N", 0.8333, 0.1667, 0.3986], ["Ga", 0.0, 0.5, 0.3588], ["Ga", 0.1667, 0.8333, 0.3588], ["Ga", 0.0, 0.0, 0.3588], ["Ga", 0.1667, 0.3333, 0.3588], ["Ga", 0.3333, 0.6667, 0.3588], ["Ga", 0.3333, 0.1667, 0.3588], ["Ga", 0.5, 0.5, 0.3588], ["Ga", 0.6667, 0.8333, 0.3588], ["Ga", 0.5, 0.0, 0.3588], ["Ga", 0.6667, 0.3333, 0.3588], ["Ga", 0.8333, 0.6667, 0.3588], ["Ga", 0.8333, 0.1667, 0.3588], ["N", 0.1667, 0.6667, 0.3458], ["N", 0.3333, 1.0, 0.3458], ["N", 0.1667, 0.1667, 0.3458], ["N", 0.3333, 0.5, 0.3458], ["N", 0.5, 0.8333, 0.3458], ["N", 0.5, 0.3333, 0.3458], ["N", 0.6667, 0.6667, 0.3458], ["N", 0.8333, 1.0, 0.3458], ["N", 0.6667, 0.1667, 0.3458], ["N", 0.8333, 0.5, 0.3458], ["N", 0.0, 0.8333, 0.3458], ["N", 1.0, 0.3333, 0.3458], ["H", 0.3333, 1.0, 0.3251], ["H", 0.1667, 0.1667, 0.3251], ["H", 0.3333, 0.5, 0.3251], ["H", 0.5, 0.8333, 0.3251], ["H", 0.6667, 0.6667, 0.3251], ["H", 0.6667, 0.1667, 0.3251], ["H", 0.8333, 0.5, 0.3251], ["H", 0.0, 0.8333, 0.3251], ["H", 1.0, 0.3333, 0.3251], ["Ga", 0.0053, 0.5074, 0.9984], ["Ga", 0.1656, 0.8419, 0.0006], ["Ga", 0.9864, 0.0029, 0.9997], ["Ga", 0.1666, 0.3344, 0.0043], ["Ga", 0.3254, 0.6682, 0.0013], ["Ga", 0.3417, 0.1739, 0.0023], ["Ga", 0.5095, 0.5118, 0.9932], ["Ga", 0.6605, 0.8357, 0.0016], ["Ga", 0.4941, 0.0013, 0.0002], ["Ga", 0.674, 0.3354, 0.9996], ["Ga", 0.8335, 0.6643, 0.001], ["Ga", 0.8363, 0.1615, 0.9992], ["N", 0.1646, 0.6735, 0.014], ["N", 0.3343, 0.0035, 0.0154], ["N", 0.1639, 0.1654, 0.0118], ["N", 0.3358, 0.5021, 0.0108], ["N", 0.4922, 0.8324, 0.0136], ["N", 0.5099, 0.3476, 0.0119], ["N", 0.6673, 0.6707, 0.0122], ["N", 0.8252, 0.996, 0.0159], ["N", 0.6671, 0.1619, 0.0119], ["N", 0.8394, 0.5038, 0.0144], ["N", 0.9948, 0.8384, 0.0121], ["N", 0.9991, 0.3341, 0.012], ["Ga", 0.1658, 0.6676, 0.0529], ["Ga", 0.3338, 0.9996, 0.0536], ["Ga", 0.1661, 0.1649, 0.0529], ["Ga", 0.3364, 0.5016, 0.0522], ["Ga", 0.4992, 0.834, 0.053], ["Ga", 0.5034, 0.3375, 0.0517], ["Ga", 0.6665, 0.6666, 0.052], ["Ga", 0.8321, 0.9992, 0.0541], ["Ga", 0.6664, 0.1656, 0.0521], ["Ga", 0.8344, 0.5006, 0.0529], ["Ga", 0.9989, 0.8336, 0.0523], ["Ga", 0.9981, 0.3337, 0.0527], ["N", 0.0, 0.5, 0.0657], ["N", 0.1667, 0.8333, 0.0657], ["N", 0.0, 0.0, 0.0657], ["N", 0.1667, 0.3333, 0.0657], ["N", 0.3333, 0.6667, 0.0657], ["N", 0.3333, 0.1667, 0.0657], ["N", 0.5, 0.5, 0.0657], ["N", 0.6667, 0.8333, 0.0657], ["N", 0.5, 0.0, 0.0657], ["N", 0.6667, 0.3333, 0.0657], ["N", 0.8333, 0.6667, 0.0657], ["N", 0.8333, 0.1667, 0.0657], ["Ga", 0.0, 0.5, 0.1055], ["Ga", 0.1667, 0.8333, 0.1055], ["Ga", 0.0, 0.0, 0.1055], ["Ga", 0.1667, 0.3333, 0.1055], ["Ga", 0.3333, 0.6667, 0.1055], ["Ga", 0.3333, 0.1667, 0.1055], ["Ga", 0.5, 0.5, 0.1055], ["Ga", 0.6667, 0.8333, 0.1055], ["Ga", 0.5, 0.0, 0.1055], ["Ga", 0.6667, 0.3333, 0.1055], ["Ga", 0.8333, 0.6667, 0.1055], ["Ga", 0.8333, 0.1667, 0.1055], ["N", 0.1667, 0.6667, 0.1185], ["N", 0.3333, 1.0, 0.1185], ["N", 0.1667, 0.1667, 0.1185], ["N", 0.3333, 0.5, 0.1185], ["N", 0.5, 0.8333, 0.1185], ["N", 0.5, 0.3333, 0.1185], ["N", 0.6667, 0.6667, 0.1185], ["N", 0.8333, 1.0, 0.1185], ["N", 0.6667, 0.1667, 0.1185], ["N", 0.8333, 0.5, 0.1185], ["N", 0.0, 0.8333, 0.1185], ["N", 1.0, 0.3333, 0.1185], ["Ga", 0.1667, 0.6667, 0.1582], ["Ga", 0.3333, 1.0, 0.1582], ["Ga", 0.1667, 0.1667, 0.1582], ["Ga", 0.3333, 0.5, 0.1582], ["Ga", 0.5, 0.8333, 0.1582], ["Ga", 0.5, 0.3333, 0.1582], ["Ga", 0.6667, 0.6667, 0.1582], ["Ga", 0.8333, 1.0, 0.1582], ["Ga", 0.6667, 0.1667, 0.1582], ["Ga", 0.8333, 0.5, 0.1582], ["Ga", 0.0, 0.8333, 0.1582], ["Ga", 1.0, 0.3333, 0.1582], ["N", 0.0, 0.5, 0.1712], ["N", 0.1667, 0.8333, 0.1712], ["N", 0.0, 0.0, 0.1712], ["N", 0.1667, 0.3333, 0.1712], ["N", 0.3333, 0.6667, 0.1712], ["N", 0.3333, 0.1667, 0.1712], ["N", 0.5, 0.5, 0.1712], ["N", 0.6667, 0.8333, 0.1712], ["N", 0.5, 0.0, 0.1712], ["N", 0.6667, 0.3333, 0.1712], ["N", 0.8333, 0.6667, 0.1712], ["N", 0.8333, 0.1667, 0.1712], ["Ga", 0.0, 0.5, 0.211], ["Ga", 0.1667, 0.8333, 0.211], ["Ga", 0.0, 0.0, 0.211], ["Ga", 0.1667, 0.3333, 0.211], ["Ga", 0.3333, 0.6667, 0.211], ["Ga", 0.3333, 0.1667, 0.211], ["Ga", 0.5, 0.5, 0.211], ["Ga", 0.6667, 0.8333, 0.211], ["Ga", 0.5, 0.0, 0.211], ["Ga", 0.6667, 0.3333, 0.211], ["Ga", 0.8333, 0.6667, 0.211], ["Ga", 0.8333, 0.1667, 0.211], ["N", 0.1667, 0.6667, 0.224], ["N", 0.3333, 1.0, 0.224], ["N", 0.1667, 0.1667, 0.224], ["N", 0.3333, 0.5, 0.224], ["N", 0.5, 0.8333, 0.224], ["N", 0.5, 0.3333, 0.224], ["N", 0.6667, 0.6667, 0.224], ["N", 0.8333, 1.0, 0.224], ["N", 0.6667, 0.1667, 0.224], ["N", 0.8333, 0.5, 0.224], ["N", 0.0, 0.8333, 0.224], ["N", 1.0, 0.3333, 0.224], ["H", 0.3333, 1.0, 0.2447], ["H", 0.1667, 0.1667, 0.2447], ["H", 0.3333, 0.5, 0.2447], ["H", 0.5, 0.8333, 0.2447], ["H", 0.6667, 0.6667, 0.2447], ["H", 0.6667, 0.1667, 0.2447], ["H", 0.8333, 0.5, 0.2447], ["H", 0.0, 0.8333, 0.2447], ["H", 1.0, 0.3333, 0.2447], ["O", 0.261, 0.8943, 0.8656], ["O", 0.0864, 0.5946, 0.7733], ["O", 0.343, 0.4193, 0.7153], ["O", 0.5888, 0.8756, 0.7406], ["Si", 0.5551, 0.5428, 0.8634], ["O", 0.5954, 0.3801, 0.753], ["Si", 0.3894, 0.4463, 0.6836], ["N", 0.031, 0.5403, 0.9605], ["O", 0.2167, 0.391, 0.8681], ["O", 0.8913, 0.83, 0.5995], ["Al", 0.1519, 0.7793, 0.8892], ["O", 0.6145, 0.0269, 0.6963], ["N", 0.431, 0.7768, 0.7859], ["O", 0.9047, 0.4443, 0.733], ["Si", 0.4567, 0.7237, 0.8886], ["Si", 0.6918, 0.5585, 0.6907], ["Si", 0.9252, 0.5064, 0.7653], ["O", 0.5446, 0.1337, 0.8708], ["Si", 0.718, 0.667, 0.946], ["O", 0.398, 0.6759, 0.6061], ["O", 0.8102, 0.6041, 0.9632], ["O", 0.76, 0.3423, 0.9678], ["Al", 0.8961, 0.5091, 0.8869], ["O", 0.0939, 0.1547, 0.7373], ["N", 0.9679, 0.7003, 0.8848], ["Al", 0.6032, 0.2597, 0.7333], ["O", 0.8596, 0.6173, 0.7626], ["Si", 0.1429, 0.2136, 0.8716], ["O", 0.7498, 0.6796, 0.9148], ["O", 0.8217, 0.9852, 0.6498], ["O", 0.9453, 0.197, 0.7741], ["N", 0.2293, 0.5023, 0.9235], ["Al", 0.473, 0.8398, 0.9491], ["O", 0.3852, 0.3004, 0.674], ["O", 0.0518, 0.6912, 0.7166], ["O", 0.2617, 0.1859, 0.8845], ["O", 0.2173, 0.8028, 0.8136], ["Si", 0.499, 0.733, 0.7584], ["O", 0.4781, 0.5893, 0.8422], ["O", 0.0517, 0.9941, 0.6403], ["O", 0.0135, 0.1788, 0.8904], ["Si", 0.1823, 0.6097, 0.9402], ["Si", 0.2189, 0.1664, 0.8183], ["O", 0.7526, 0.3884, 0.8695], ["O", 0.6722, 0.0476, 0.7917], ["Si", 0.8614, 0.4823, 0.9504], ["O", 0.1029, 0.1377, 0.8424], ["O", 0.8231, 0.6323, 0.6717], ["O", 0.3013, 0.0527, 0.9221], ["O", 0.1847, 0.3307, 0.6043], ["Al", 0.2261, 0.6665, 0.7972], ["O", 0.914, 0.0953, 0.9694], ["Al", 0.6693, 0.5577, 0.7547], ["O", 0.5737, 0.252, 0.6047], ["O", 0.0363, 0.4805, 0.885], ["O", 0.5547, 0.565, 0.6812], ["O", 0.7765, 0.0097, 0.9202], ["Si", 0.2586, 0.474, 0.7338], ["Si", 0.473, 0.832, 0.6186], ["O", 0.2891, 0.4844, 0.6674], ["O", 0.2056, 0.3856, 0.7615], ["O", 0.4722, 0.8577, 0.6503], ["O", 0.7196, 0.6452, 0.8637], ["Si", 0.5876, 0.0225, 0.8588], ["Si", 0.0216, 0.5357, 0.7091], ["Al", 0.3096, 0.4705, 0.8311], ["Al", 0.7938, 0.2015, 0.7754], ["Al", 0.928, 0.7238, 0.7313], ["O", 0.7673, 0.4144, 0.6378], ["O", 0.3256, 0.3306, 0.8204], ["Al", 0.4029, 0.503, 0.9278], ["O", 0.4836, 0.7655, 0.9204], ["O", 0.8338, 0.0489, 0.7221], ["O", 0.7421, 0.6247, 0.7209], ["O", 0.5191, 0.3824, 0.8623], ["O", 0.3187, 0.6922, 0.9639], ["Al", 0.9111, 0.5637, 0.6531], ["O", 0.1996, 0.738, 0.9212], ["O", 0.5249, 0.2817, 0.9069], ["N", 0.5455, 0.5783, 0.9564], ["O", 0.0198, 0.0592, 0.6888], ["O", 0.5859, 0.6516, 0.7635], ["Al", 0.8451, 0.0388, 0.8857], ["Si", 0.3203, 0.0206, 0.9529], ["Si", 0.9891, 0.079, 0.658], ["N", 0.6899, 0.1257, 0.6364], ["O", 0.1339, 0.4671, 0.7132], ["O", 0.8114, 0.8334, 0.9582], ["Si", 0.0255, 0.8636, 0.6212], ["O", 0.4223, 0.9252, 0.6019], ["Si", 0.3578, 0.2158, 0.9111], ["N", 0.9042, 0.144, 0.6031], ["O", 0.3877, 0.1699, 0.9679], ["O", 0.0007, 0.7134, 0.6304], ["O", 0.6403, 0.3887, 0.6945], ["Si", 0.5922, 0.2971, 0.8764], ["O", 0.3597, 0.636, 0.7403], ["O", 0.4893, 0.5851, 0.8929], ["O", 0.8249, 0.3685, 0.7824], ["O", 0.1444, 0.1418, 0.7888], ["O", 0.2843, 0.0648, 0.8239], ["O", 0.685, 0.157, 0.7427], ["N", 0.0047, 0.5028, 0.6754], ["Si", 0.3008, 0.9309, 0.8338], ["O", 0.4612, 0.1585, 0.7116], ["Si", 0.9707, 0.0308, 0.7203], ["O", 0.4426, 0.9744, 0.9608], ["Si", 0.7943, 0.9702, 0.9496], ["O", 0.7529, 0.0812, 0.8617], ["Si", 0.8417, 0.7422, 0.8854], ["O", 0.8296, 0.4659, 0.9199], ["O", 0.6407, 0.912, 0.9668], ["O", 0.1599, 0.9384, 0.6], ["Si", 0.6772, 0.0205, 0.7248], ["Si", 0.526, 0.9273, 0.8015], ["O", 0.8729, 0.8981, 0.8821], ["N", 0.4789, 0.9706, 0.8304], ["O", 0.3392, 0.3244, 0.9298], ["O", 0.2978, 0.648, 0.8776], ["Al", 0.1108, 0.4177, 0.6732], ["Si", 0.1821, 0.4909, 0.8891], ["O", 0.95, 0.8862, 0.7309], ["Si", 0.0376, 0.2968, 0.6185], ["N", 0.0366, 0.2524, 0.6518], ["Al", 0.5664, 0.0255, 0.6639], ["O", 0.5271, 0.1777, 0.659], ["O", 0.012, 0.4286, 0.6096], ["Si", 0.0949, 0.2187, 0.7669], ["O", 0.5386, 0.8693, 0.8738], ["O", 0.2166, 0.5349, 0.817], ["Si", 0.6535, 0.2557, 0.633], ["O", 0.648, 0.8986, 0.6073], ["Si", 0.4904, 0.251, 0.685], ["Si", 0.7722, 0.0451, 0.6248], ["O", 0.175, 0.9019, 0.966]]}, "definitions": "The barrier for holes is the channel's valence edge less the insulator's, and that for electrons is the insulator's conduction edge less the channel's. By our own rule, the glass's valence edge passes over one filled level for every 20 anions, which in oxides usually puts it 0.2 to 0.7 eV under the highest, and with nitrogen can put it further. Its conduction edge passes over up to as many empty levels that are spread over fewer than ten atoms.", "run_times": ["r²SCAN and HSE06 on the channel's crystal (4 atoms): 11 s on 16 vCPUs (Intel Xeon).", "melt, quench and vibrations of the glass with PET-MAD, 6 runs (119 atoms): 1,341 to 2,160 s each on 4 vCPUs (AMD EPYC, Intel Xeon).", "r²SCAN relaxation of the glass in the DFT code, 6 runs (119 atoms): 107 to 405 s each on 16 vCPUs (AMD EPYC, Intel Xeon).", "levels of the glass in the DFT code, once with HSE06 and twice with dielectric-dependent PBE0, 6 runs (119 atoms): 224 to 442 s each on 16 vCPUs (AMD EPYC, Intel Xeon).", "melt and quench of the insulator on the channel with PET-MAD, 10 runs (303 atoms): 1,388 to 3,026 s each on 16 vCPUs (AMD EPYC).", "r²SCAN relaxation of the stack in the DFT code, 10 runs (393 atoms): 323 to 1,605 s each on 16 vCPUs (Intel Xeon)."]}